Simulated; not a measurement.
{"formula": "Pt3Te4", "space_group": "R-3m", "property": "a calculation that gave no result", "of": {"calculation": "a search for hops in a learned potential", "settings": {"ion": "Te", "by": "interstitial"}}, "method": {"name": "a search for hops in a learned potential, for the crystal as relaxed in r²SCAN+rVV10", "program": "UPET 0.3.1, and the DFT code"}, "structure": {"cell": {"a": 3.996, "c": 35.965}, "sites": [["Pt", "3a", 0, 0, 0], ["Pt", "6c", 0, 0, 0.1464], ["Te", "6c", 0, 0, 0.2949], ["Te", "6c", 0, 0, 0.4459]], "relaxed_in": "r²SCAN+rVV10", "starting_structure": "a measured one from the Crystallography Open Database"}, "ground_state": {"method": "r²SCAN+rVV10", "program": "dft", "energy_above_hull_meV_per_atom": 0, "magnetic_order": "none"}, "notes_on_the_results": {"notes": ["No barrier is given for interstitial Te, since the search in the learned potential failed to reach the saddle of a hop that may decide the barrier, and a second search, in PET-OMat, gave no sound path either. So DFT had no sound path to calculate. The search ran in the learned potential PET-MAD, in a supercell of 112 atoms that repeats every 15.1 Å, with the crystal's lattice held. The interstitial and its saddles were then relaxed again in a cell of 224 atoms (16.0 Å), whose energies are given. The interstitial can rest in several forms. Form A is at (0.50, 0.25, 0.27), with 1 Pt at 2.56 Å and 5 Te at 2.69 to 3.03 Å. Form B, which is 0.27 eV higher, is at (0.67, 0.33, 0.26), with 2 Pt at 2.61 to 3.01 Å and 6 Te at 2.90 to 2.95 Å. Form C, which is 0.43 eV higher, is at (0.52, 0.05, 0.45), with 2 Pt at 2.47 to 2.72 Å and 3 Te at 2.79 to 3.16 Å. Energies are counted from the interstitial's lowest form. The interstitial's lowest hops are one from form A to form B, of 0.86 Å, with its saddle at 0.34 eV; one from form A to form C, in which 2 atoms move together, by 3.45 and 2.00 Å, at 0.57 eV; one from form C to form C, in which 2 atoms move together, by 2.01 and 2.00 Å, at 0.63 eV; one from form A to form A, in which 2 atoms move together, by 1.89 and 1.89 Å, at 0.78 eV; one from form A to form A, in which 2 atoms move together, by 2.77 and 1.89 Å, at 0.79 eV. Of 40 candidate hops, 21 were followed to a saddle, and 16 of those proved to be several hops in a row. As the potential relaxes them, without DFT, the hops that it followed to a saddle cross the crystal in the ab plane at 0.57 eV, which is at best an upper limit. That figure doesn't count as a value. Halfway along, and roughly relaxed by the potential in the smaller cell, one hop whose saddle wasn't reached lies at 0.42 eV. The search broke down there, so that is no result. Its band had its highest image at 30.02 eV when given up, which is no result either. The search was then repeated with PET-OMat as the potential. As the potential relaxes them, without DFT, the hops that it followed to a saddle cross the crystal in the ab plane at 0.55 eV, which is at best an upper limit. That figure doesn't count as a value. Halfway along, and roughly relaxed by the potential in the smaller cell, one hop whose saddle wasn't reached lies at 0.58 eV. The search broke down there, so that is no result. Its band had its highest image at 2.16 eV when given up, which is no result either. Every barrier, place, length and energy here, but the perfect crystal's, comes from structures that the learned potential relaxed and DFT didn't. Fixed settings of the search for hops, unless a run says otherwise: BFGS relaxes the defect's forms to 0.015 eV/Å or for 150 steps, whichever comes first. Each hop is first relaxed halfway along, in up to 5 of the roomiest ways past the atoms in between. Only hops that may bear on a barrier, and a few more, get a band, by one of those ways. Another way gets one only if its middle lies below that band's top, so a lower way can be missed. A band starts with 5 to 9 images between its ends, and has springs of 1 eV/Å² and the improved tangent. FIRE moves it to 0.3 eV/Å or for 25 steps, and then, with its top image climbing and looser limits for the others, to 0.04 eV/Å or for 80 steps. A band that passes a resting place is split there. A top image that hasn't settled is then moved on its own, by BFGS. A hop is given up if its ends relax to other places, if over 0.12 eV/Å is left on its top image, or if an atom jumps over 2.2 Å between images. In a larger cell BFGS relaxes each form and saddle to 0.01 eV/Å or for 110 steps, with a saddle kept from moving along its band. Any band still running 120 minutes into the search is stopped, and so is any relaxation at 180 minutes. Within one search, any second potential only recalculates the energies, with no atom moved, and its figures aren't given here."]}, "run_times": {"this_calculation": ["The learned potential PET-MAD, relaxations and nudged elastic bands for an interstitial's hops, then single points of the smaller cell in PET-OMat (113 atoms, at least 21 paths, minima and saddles relaxed again with 225 atoms): 77 min on 16 vCPUs (AMD EPYC).", "The learned potential PET-OMat, relaxations and nudged elastic bands for an interstitial's hops, then single points of the smaller cell in PET-MAD (113 atoms, at least 22 paths, minima and saddles relaxed again with 225 atoms): 45 min on 16 vCPUs (AMD EPYC).", "Together these used 33 vCPU-hours."]}}